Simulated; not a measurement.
{"material": "amorphous SiO₂/largely crystalline HfO₂ with an oxide layer of 50% Dy and 50% Ge", "family": "dipole layers between amorphous silica and largely crystalline hafnia", "design": {"dopant": "Ge", "codopant": "Dy", "share": 50}, "added_cations_1e14_per_cm2": {"Dy": 3.63, "Ge": 3.63}, "method": "Learned potentials made this structure. NEP89 quenched the two films, and PET-MAD relaxed them, and then, with every mass set to 25 u, melted the middle of the stack at 5000 K, held it at 3200 K for 4.5 ps, cooled it to 1400 K in 9 ps and then to 100 K, and relaxed it. r²SCAN in our DFT code at 500 eV (PAW, Γ point, dipole correction) then relaxed it for up to 12 steps, towards 0.12 eV/Å. Atoms tagged 0 stayed where the potentials put them, and those tagged 2 moved as one body. The undoped stacks' and crystalline oxides' values were calculated beforehand in our DFT code, with the same PAW files. A threshold shift is the vacuum step of a blank, which is the same stack with a layer of HfO₂, less this stack's. The learned potential is poor for open 4f shells, so it melted Y in place of Dy, and only the DFT relaxation tells the two apart. There Dy is trivalent, with its 4f electrons held in the core, so their levels are left out of the gap.", "check_against_measurements": "This method missed its check: for six elements, differences between mean shifts were 0.32 V off, where 0.25 was allowed and predicting no change gives 0.44. That supports a large change's direction, and not its size. The other quantities are unchecked. Measured with Dy alone, in other stacks: about −0.25 V from a 1 nm cap, of which an unknown share reached the interface (Van Elshocht et al., Journal of Vacuum Science and Technology B 27, 209, 2009). No measured shift was compared for Ge.", "limits": "There is no silicon channel, gate metal or fixed charge, and the layer was put at the interface by hand. The potentials have no explicit long-range electrostatics. PET-MAD's energies favour large dipoles more than r²SCAN's do, so it probably exaggerates differences between layers. The slab's free faces can set its gap. The melt's height is fixed by an assumed volume for each oxide, which the added thickness mostly repeats.", "note": "This is one small glass. Its step scatters from glass to glass by 0.6 to 1.2 V, depending on the layer, so only the mean of many is a prediction. A state's shares are as our DFT code divides it among the atoms, and another division would give other shares.", "caution": "Some of these results are doubtful; see the notes after them.", "zero_of_the_shifts": "The blank only adds HfO₂ to HfO₂, which should shift nothing, yet its vacuum step lies 0.26 ± 0.05 V from that of the stack with no layer, for an unknown cause. So the zero of these shifts is unsure by about that much, and those from the blank were mostly more negative than the measured ones. This layer's mean shift is negative from the blank and positive from the stack with no layer, so the calculation doesn't show which way it moves a threshold.", "threshold_shift_of_all_cells_V": {"mean": -0.188, "standard_error": 0.068, "cells": 127, "mean_from_the_stack_with_no_layer": 0.074}, "r2SCAN": {"vacuum_step_hafnia_less_silica_eV": -1.686, "slab_gap_eV": 3.774, "highest_filled_state_shares": {"O": 0.95, "Si": 0.0, "Hf": 0.03, "Dy": 0.01, "Ge": 0.0}, "lowest_empty_state_shares": {"O": 0.53, "Si": 0.0, "Hf": 0.36, "Dy": 0.02, "Ge": 0.09}, "threshold_shift_V": 0.009, "largest_force_left_eV_per_angstrom": 0.087, "dopants": {"Dy": {"effective_coordination_number": 5.07, "oxygen_bond_angstrom": 2.261, "share_of_its_oxygens_on_Si": 0.26, "share_of_its_oxygens_on_Hf": 0.79}, "Ge": {"effective_coordination_number": 3.96, "oxygen_bond_angstrom": 1.762, "share_of_its_oxygens_on_Si": 0.21, "share_of_its_oxygens_on_Hf": 0.79}}, "Si_O_Si_bridges": 44, "oxygens_on_one_Si": 8, "O_O_bonds": 0}, "structure_from_the_learned_potentials": {"cell_angstrom": [10.5, 10.5, 29.0], "elements": "O O O O Si O O Si Si Si O O Si O O O O Si Si O O O O O Si Si O Si O O O O O Si Si Si O Si Si Si Si O O O O O O Si O O O O O O O O O O Si Si Si O O Si O O Si O O O Si O O O Hf O O Hf O O O Hf O O Hf O Hf Hf O O O O Hf Hf Hf O O O Hf Hf O O O O O O O Hf Hf Hf Hf O O Hf Hf O O O O Hf O O Hf Hf O Hf O Hf O O O Hf O O O O O O Hf O O O O O O Dy O O O Ge O O O Ge O Dy Ge O Ge O O O O O Dy Dy", "tags": "0100101111100111011011101001101010000000011100100110101000010000011011102121121212222122211211122112222222111111122211111211211212121212222212111111111111111111111111", "positions_angstrom": [[6.782, 2.084, 7.354], [10.186, 7.874, 10.343], [2.41, 1.189, 8.151], [6.141, 0.869, 5.114], [0.741, 7.702, 11.601], [6.708, 7.78, 6.383], [4.945, 7.796, 11.723], [10.276, 1.878, 10.817], [10.233, 4.799, 9.594], [6.548, 8.09, 12.044], [1.406, 3.722, 12.476], [4.824, 8.987, 5.235], [7.979, 6.825, 6.801], [4.192, 3.472, 9.684], [4.457, 6.183, 9.819], [1.168, 5.143, 10.278], [10.348, 5.186, 8.036], [2.367, 0.538, 9.615], [8.74, 7.268, 9.781], [9.706, 1.882, 7.757], [1.226, 1.262, 10.492], [6.88, 7.03, 13.274], [8.943, 5.671, 10.071], [5.014, 4.557, 7.551], [4.803, 2.104, 10.353], [10.426, 5.354, 6.421], [1.465, 5.712, 5.969], [1.647, 5.152, 11.83], [2.112, 9.483, 9.203], [2.702, 5.34, 8.246], [9.968, 3.287, 10.091], [10.083, 3.88, 5.864], [10.044, 1.93, 12.413], [9.359, 0.531, 8.591], [7.016, 2.098, 5.741], [4.957, 0.007, 5.842], [5.346, 5.989, 5.293], [6.513, 0.741, 8.211], [1.21, 9.049, 7.875], [5.143, 7.518, 5.902], [9.977, 2.309, 6.21], [7.482, 7.766, 10.707], [9.521, 9.626, 14.893], [0.674, 6.291, 12.444], [9.336, 6.486, 5.925], [7.905, 10.429, 8.23], [3.698, 0.914, 10.443], [2.366, 6.455, 7.12], [0.948, 1.643, 5.875], [6.796, 9.553, 12.629], [6.037, 1.356, 9.619], [7.331, 5.355, 6.99], [0.82, 7.899, 15.525], [8.602, 1.874, 5.401], [3.582, 8.872, 16.598], [1.222, 7.476, 7.665], [6.362, 3.542, 5.341], [3.753, 7.246, 6.766], [2.174, 0.802, 6.555], [3.751, 6.876, 11.144], [5.979, 4.816, 6.271], [10.334, 9.829, 8.15], [5.356, 10.391, 7.44], [4.13, 4.898, 8.868], [1.809, 9.721, 6.527], [2.335, 7.745, 11.103], [0.383, 2.894, 13.42], [3.577, 0.885, 5.735], [9.255, 0.82, 10.164], [3.223, 5.556, 11.991], [0.433, 9.126, 14.309], [8.545, 7.534, 8.12], [7.65, 5.61, 22.059], [0.337, 1.93, 18.075], [2.399, 6.73, 22.356], [2.225, 1.676, 20.078], [9.746, 4.46, 19.979], [9.401, 1.478, 22.357], [4.256, 3.646, 17.63], [7.648, 8.137, 21.867], [8.946, 1.848, 16.205], [4.149, 4.146, 23.456], [4.14, 2.889, 21.873], [5.899, 8.102, 23.819], [2.398, 1.481, 22.357], [8.398, 9.66, 19.215], [5.901, 6.728, 22.351], [4.148, 9.395, 23.454], [2.402, 5.296, 23.886], [2.592, 5.014, 15.936], [5.77, 3.502, 19.769], [0.646, 8.136, 21.87], [5.402, 9.776, 16.966], [7.722, 4.096, 19.96], [4.162, 7.966, 19.662], [5.902, 5.294, 23.879], [0.647, 2.887, 21.875], [5.297, 0.301, 15.251], [5.839, 2.311, 18.026], [5.9, 1.478, 22.356], [9.4, 2.851, 23.827], [2.396, 8.103, 23.825], [5.899, 0.042, 23.882], [2.4, 0.044, 23.883], [4.148, 0.364, 22.064], [7.648, 2.886, 21.872], [3.87, 6.524, 18.2], [8.937, 0.855, 18.227], [7.642, 7.942, 19.626], [0.658, 6.082, 19.648], [2.329, 0.539, 18.407], [7.215, 2.127, 13.929], [6.046, 4.526, 14.074], [0.649, 9.392, 23.454], [7.65, 9.391, 23.452], [9.4, 0.041, 23.884], [9.513, 4.57, 16.875], [9.485, 1.534, 20.236], [6.98, 0.589, 17.438], [8.16, 3.371, 15.35], [5.848, 6.773, 20.34], [7.65, 0.362, 22.065], [2.89, 7.0, 16.546], [4.557, 4.32, 15.707], [9.398, 8.1, 23.822], [0.506, 2.82, 19.82], [2.507, 6.574, 20.31], [7.651, 4.144, 23.452], [2.466, 1.592, 16.718], [9.398, 5.294, 23.881], [4.767, 6.412, 15.486], [0.65, 4.143, 23.459], [1.66, 4.388, 19.051], [5.898, 2.854, 23.824], [7.552, 5.828, 15.693], [0.65, 0.36, 22.064], [0.651, 5.608, 22.065], [2.398, 2.853, 23.829], [9.401, 6.727, 22.352], [4.141, 8.139, 21.87], [9.421, 6.999, 20.225], [4.148, 5.612, 22.064], [0.297, 9.934, 17.737], [7.857, 2.662, 18.66], [0.24, 8.724, 12.734], [3.875, 4.656, 19.524], [6.62, 8.529, 15.718], [6.371, 3.372, 16.404], [1.102, 7.084, 17.901], [8.478, 5.913, 17.176], [9.879, 3.8, 14.304], [1.796, 9.918, 14.309], [8.968, 7.605, 17.465], [0.058, 8.347, 17.09], [5.331, 2.514, 11.813], [0.967, 3.253, 16.353], [5.73, 2.957, 13.416], [1.325, 2.183, 14.489], [6.391, 6.972, 14.939], [4.215, 2.804, 14.375], [4.462, 0.775, 18.185], [2.863, 9.348, 19.315], [5.836, 8.668, 18.715], [7.544, 5.759, 18.666], [7.453, 10.402, 14.463], [3.173, 0.846, 14.856]]}, "structure_after_r2SCAN": {"cell_angstrom": [10.5, 10.5, 29.0], "elements": "O O O O Si O O Si Si Si O O Si O O O O Si Si O O O O O Si Si O Si O O O O O Si Si Si O Si Si Si Si O O O O O O Si O O O O O O O O O O Si Si Si O O Si O O Si O O O Si O O O Hf O O Hf O O O Hf O O Hf O Hf Hf O O O O Hf Hf Hf O O O Hf Hf O O O O O O O Hf Hf Hf Hf O O Hf Hf O O O O Hf O O Hf Hf O Hf O Hf O O O Hf O O O O O O Hf O O O O O O Dy O O O Ge O O O Ge O Dy Ge O Ge O O O O O Dy Dy", "tags": "0100101111100111011011101001101010000000011100100110101000010000011011102121121212222122211211122112222222111111122211111211211212121212222212111111111111111111111111", "positions_angstrom": [[6.782, 2.084, 7.354], [10.216, 7.854, 10.308], [2.41, 1.189, 8.151], [6.141, 0.869, 5.114], [0.77, 7.702, 11.565], [6.708, 7.78, 6.383], [4.982, 7.824, 11.696], [10.296, 1.872, 10.803], [10.244, 4.799, 9.592], [6.594, 8.094, 11.996], [1.49, 3.719, 12.407], [4.824, 8.987, 5.235], [7.979, 6.825, 6.801], [4.194, 3.48, 9.695], [4.473, 6.198, 9.793], [1.181, 5.165, 10.255], [10.348, 5.186, 8.036], [2.383, 0.53, 9.608], [8.764, 7.259, 9.762], [9.706, 1.882, 7.757], [1.239, 1.245, 10.481], [6.945, 7.005, 13.189], [8.952, 5.664, 10.071], [5.014, 4.557, 7.551], [4.815, 2.11, 10.352], [10.426, 5.354, 6.421], [1.465, 5.712, 5.969], [1.691, 5.166, 11.794], [2.128, 9.476, 9.195], [2.702, 5.34, 8.246], [9.996, 3.285, 10.088], [10.083, 3.88, 5.864], [10.104, 1.927, 12.402], [9.359, 0.531, 8.591], [7.016, 2.098, 5.741], [4.957, 0.007, 5.842], [5.346, 5.989, 5.293], [6.513, 0.741, 8.211], [1.21, 9.049, 7.875], [5.143, 7.518, 5.902], [9.977, 2.309, 6.21], [7.504, 7.77, 10.659], [9.652, 9.619, 14.904], [0.719, 6.298, 12.425], [9.336, 6.486, 5.925], [7.905, 10.429, 8.23], [3.709, 0.918, 10.441], [2.366, 6.455, 7.12], [0.948, 1.643, 5.875], [6.882, 9.543, 12.592], [6.041, 1.359, 9.613], [7.331, 5.355, 6.99], [0.952, 7.886, 15.438], [8.602, 1.874, 5.401], [3.72, 8.874, 16.483], [1.222, 7.476, 7.665], [6.362, 3.542, 5.341], [3.753, 7.246, 6.766], [2.174, 0.802, 6.555], [3.787, 6.904, 11.119], [5.979, 4.816, 6.271], [10.334, 9.829, 8.15], [5.356, 10.391, 7.44], [4.13, 4.898, 8.868], [1.809, 9.721, 6.527], [2.366, 7.763, 11.08], [0.503, 2.876, 13.368], [3.577, 0.885, 5.735], [9.258, 0.823, 10.165], [3.262, 5.586, 11.965], [0.532, 9.118, 14.242], [8.545, 7.534, 8.12], [7.802, 5.632, 21.963], [0.497, 1.93, 17.986], [2.55, 6.751, 22.26], [2.378, 1.673, 19.997], [9.885, 4.45, 19.903], [9.552, 1.499, 22.261], [4.388, 3.63, 17.575], [7.8, 8.158, 21.771], [9.1, 1.87, 16.137], [4.3, 4.167, 23.36], [4.292, 2.91, 21.777], [6.05, 8.123, 23.723], [2.55, 1.502, 22.261], [8.552, 9.659, 19.12], [6.052, 6.749, 22.255], [4.3, 9.416, 23.358], [2.553, 5.317, 23.79], [2.733, 5.006, 15.874], [5.921, 3.493, 19.696], [0.797, 8.157, 21.774], [5.546, 9.777, 16.887], [7.865, 4.115, 19.872], [4.316, 7.958, 19.566], [6.054, 5.315, 23.784], [0.798, 2.908, 21.779], [5.451, 0.298, 15.175], [5.984, 2.309, 17.959], [6.051, 1.5, 22.26], [9.551, 2.872, 23.732], [2.548, 8.124, 23.729], [6.05, 0.064, 23.786], [2.552, 0.066, 23.788], [4.3, 0.385, 21.968], [7.8, 2.907, 21.776], [4.009, 6.52, 18.108], [9.086, 0.869, 18.148], [7.801, 7.943, 19.518], [0.807, 6.078, 19.56], [2.47, 0.532, 18.324], [7.348, 2.127, 13.877], [6.164, 4.517, 14.019], [0.8, 9.413, 23.358], [7.801, 9.412, 23.357], [9.551, 0.062, 23.788], [9.671, 4.568, 16.815], [9.643, 1.537, 20.146], [7.129, 0.591, 17.356], [8.303, 3.378, 15.292], [5.997, 6.757, 20.24], [7.801, 0.383, 21.97], [3.032, 6.998, 16.457], [4.692, 4.308, 15.657], [9.55, 8.121, 23.726], [0.666, 2.823, 19.725], [2.654, 6.584, 20.217], [7.802, 4.166, 23.356], [2.602, 1.554, 16.618], [9.55, 5.315, 23.786], [4.924, 6.396, 15.44], [0.801, 4.164, 23.363], [1.814, 4.389, 18.976], [6.05, 2.875, 23.728], [7.727, 5.828, 15.592], [0.801, 0.381, 21.968], [0.803, 5.63, 21.97], [2.549, 2.874, 23.733], [9.553, 6.749, 22.256], [4.292, 8.16, 21.774], [9.572, 6.999, 20.132], [4.3, 5.634, 21.969], [0.465, 9.927, 17.663], [8.003, 2.658, 18.596], [0.242, 8.728, 12.68], [4.025, 4.664, 19.448], [6.768, 8.514, 15.643], [6.524, 3.388, 16.355], [1.24, 7.091, 17.82], [8.639, 5.915, 17.083], [10.039, 3.799, 14.276], [1.91, 9.878, 14.17], [9.113, 7.609, 17.38], [0.199, 8.354, 16.999], [5.38, 2.503, 11.801], [1.121, 3.243, 16.266], [5.85, 2.939, 13.384], [1.468, 2.151, 14.405], [6.532, 6.958, 14.87], [4.353, 2.773, 14.361], [4.602, 0.768, 18.087], [3.028, 9.343, 19.212], [5.987, 8.676, 18.632], [7.691, 5.767, 18.56], [7.586, 10.399, 14.4], [3.299, 0.797, 14.767]]}, "notes_on_the_results": {"known_limit": "Where our DFT code holds a lanthanide's 4f shell in the core, it uses pslibrary's PAW files with an added f projector. That projector was set by agreement with VASP, so a repeat in VASP isn't wholly independent. "}, "run_times": ["melt and quench of 2 cells with the learned potential PET-MAD, 64 runs (166 atoms): 1,964 to 5,375 s each on 4 vCPUs (AMD EPYC, Intel Xeon).", "r²SCAN relaxation in our DFT code, 128 runs (166 atoms): 105 to 1,311 s each on 16 vCPUs (AMD EPYC, Intel Xeon).", "HSE06 single point in our DFT code, 4 runs (166 atoms): 472 to 553 s each on 16 vCPUs (AMD EPYC)."]}